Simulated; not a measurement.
{"formula": "MnPt7", "space_group": "Fm-3m", "property": "phonon spectrum", "method": {"name": "harmonic phonons by finite displacements in r²SCAN", "program": "The DFT code for the forces and phonopy 4.13 for the interpolation, with our own scripts for the force constants and sums", "known_error": "In our tests on crystals that r²SCAN makes magnetic metals, the highest optical frequency at Γ, without any longitudinal shift, was typically 4% from the measured one and at worst 19% (12 crystals), but it gave a stable ferromagnet (hcp Co) a large imaginary mode in two programs."}, "notes": ["The force constants are from frozen waves at 4 distinct wavevectors, on a superlattice that is at least 11 Å across.", "Its magnetic state has less symmetry than its space group, as has any distortion that comes with it, which can split modes, and where it makes two kinds of one named point, the softer is listed.", "The electrons are smeared by 0.15 eV, which weakens any anomaly that comes from the Fermi surface.", "The sums over the modes are given whether or not the crystal survives to each temperature, and leave out anharmonicity, thermal expansion, the electrons' part and the spins' part.", "The k-points can move a metal's low modes far: in our tests a denser mesh raised one by half in one metal, and made a large imaginary one real in another.", "An instability that the Fermi surface causes between the calculated wavevectors could be missed, as could a weak one to a uniform strain.", "The Debye temperature is that of a Debye spectrum with the same mean frequency, and can lie far from the usual one, which rests on the sound waves.", "The dispersion's lines are in the reciprocal axes of the conventional cell, and run from Γ up to the wave that doubles the primitive cell. A point with * is interpolated, which is least sure for the lowest branches, and can make a real mode imaginary. The moments make some equivalent directions unlike. Each line is only one of those, and its indices don't say which.", "The values leave out spin–orbit coupling.", "The remaining notes are on the crystal's structure and ground state.", "r²SCAN can give a metal moments that are too large, or that the real one lacks, and can choose the wrong order."], "values": {"has_imaginary_modes": false, "highest_frequency_cm-1": 203, "optical_frequencies_at_gamma_cm-1": [85, 85, 86, 100, 101, 101, 101, 101, 118, 118, 119, 144, 144, 145, 189, 189, 189, 199, 202, 202, 203], "frequencies_at_zone_boundary_cm-1": {"L": [54, 54, 62, 62, 94, 103, 104, 104, 112, 113, 113, 121, 122, 128, 130, 130, 130, 175, 175, 178, 179, 194, 194, 196], "X": [75, 76, 78, 79, 79, 90, 91, 94, 104, 107, 107, 119, 123, 128, 137, 157, 158, 158, 158, 158, 172, 192, 195, 196]}, "dispersion_cm-1": {"(ζ, 0, 0)": {"ζ = 0": [0, 0, 0, 85, 85, 86, 100, 101, 101, 101, 101, 118, 118, 119, 144, 144, 145, 189, 189, 189, 199, 202, 202, 203], "ζ = 1/4*": [20, 20, 40, 84, 86, 86, 99, 100, 100, 103, 104, 116, 117, 118, 144, 144, 145, 186, 186, 186, 196, 200, 201, 201], "ζ = 1/2*": [40, 40, 76, 82, 86, 87, 97, 98, 98, 110, 110, 111, 114, 114, 145, 146, 146, 178, 178, 179, 187, 197, 198, 199], "ζ = 3/4*": [60, 60, 79, 85, 85, 94, 95, 95, 106, 108, 109, 109, 116, 119, 144, 150, 150, 165, 168, 168, 177, 194, 195, 197], "ζ = 1": [75, 76, 78, 79, 79, 90, 91, 94, 104, 107, 107, 119, 123, 128, 137, 157, 158, 158, 158, 158, 172, 192, 195, 196]}, "(ζ, ζ, 0)": {"ζ = 0": [0, 0, 0, 85, 85, 86, 100, 101, 101, 101, 101, 118, 118, 119, 144, 144, 145, 189, 189, 189, 199, 202, 202, 203], "ζ = 1/4*": [21, 28, 59, 84, 85, 86, 96, 100, 103, 106, 106, 114, 117, 117, 140, 144, 148, 183, 183, 185, 193, 199, 200, 200], "ζ = 1/2*": [42, 57, 80, 81, 84, 85, 99, 101, 101, 111, 113, 114, 126, 126, 129, 141, 153, 168, 173, 174, 179, 194, 196, 196], "ζ = 3/4*": [64, 76, 77, 79, 84, 86, 89, 93, 101, 109, 112, 118, 134, 135, 146, 147, 148, 153, 162, 164, 169, 192, 192, 195], "ζ = 1": [76, 76, 79, 79, 79, 91, 91, 94, 105, 107, 107, 119, 125, 128, 138, 157, 157, 157, 157, 157, 171, 191, 191, 195]}, "(ζ, ζ, ζ)": {"ζ = 0": [0, 0, 0, 85, 85, 86, 100, 101, 101, 101, 101, 118, 118, 119, 144, 144, 145, 189, 189, 189, 199, 202, 202, 203], "ζ = 1/8*": [14, 14, 37, 85, 85, 86, 100, 100, 102, 102, 103, 117, 118, 118, 143, 144, 146, 187, 187, 187, 196, 201, 201, 202], "ζ = 1/4*": [28, 28, 72, 81, 82, 88, 100, 100, 106, 107, 107, 113, 116, 117, 140, 141, 150, 180, 182, 182, 190, 198, 199, 199], "ζ = 3/8*": [42, 43, 72, 72, 91, 102, 102, 103, 107, 112, 113, 113, 116, 116, 135, 135, 146, 176, 177, 177, 183, 195, 196, 197], "ζ = 1/2": [54, 54, 62, 62, 94, 103, 104, 104, 112, 113, 113, 121, 122, 128, 130, 130, 130, 175, 175, 178, 179, 194, 194, 196]}}, "density_of_states": {"bin_width_cm-1": 20, "percent_of_modes": [0, 1, 4, 9, 17, 21, 10, 10, 13, 15, 0]}, "mean_frequency_cm-1": 126, "mean_frequency_by_element_cm-1": {"Mn": 181, "Pt": 118}, "debye_temperature_of_the_mean_frequency_K": 242, "widest_gap_cm-1": 0, "zero_point_energy_meV_per_atom": 23.4, "vibrational_free_energy_meV_per_atom": {"50 K": 23, "100 K": 17, "200 K": -7, "298 K": -43, "600 K": -196, "1000 K": -460}, "vibrational_entropy_J_per_K_mol_atoms": {"50 K": 5.1, "100 K": 15.3, "200 K": 30.1, "298 K": 39.6, "600 K": 56.7, "1000 K": 69.4}, "isochoric_heat_capacity_J_per_K_mol_atoms": {"50 K": 10.2, "100 K": 18.9, "200 K": 23.1, "298 K": 24.1, "600 K": 24.7, "1000 K": 24.9}, "isochoric_specific_heat_at_298_K_J_per_g_K": 0.136, "mean_on_site_force_constant_N_per_m": {"Mn": 109, "Pt": 178}, "rms_displacement_along_one_axis_at_298_K_Å": {"Mn": 0.078, "Pt": 0.07}, "rms_displacement_along_one_axis_at_0_K_Å": {"Mn": 0.043, "Pt": 0.029}}, "structure": {"cell": {"a": 7.859}, "sites": [["Mn", "4a", 0, 0, 0], ["Pt", "4b", 0.5, 0.5, 0.5], ["Pt", "24d", 0, 0.25, 0.25]], "relaxed_in": "r²SCAN", "starting_structure": "a calculated one from the Open Quantum Materials Database"}, "ground_state": {"method": "r²SCAN", "program": "dft", "energy_above_hull_meV_per_atom": 0, "magnetic_order": "antiferromagnetic"}, "notes_on_the_results": {"notes": ["The zone's boundary is listed only where a wave doubles the cell. The softest mode there has 100% of its kinetic energy on Pt, and moves the atoms mostly across the wavevector. Pt moves furthest.", "The spectrum has no gap wider than 6 cm⁻¹.", "The forces are those of its calculated antiferromagnetic order at 0 K."]}, "run_times": {"this_property": ["r²SCAN single point, 26 runs (spin-polarised): from 24 s (16 atoms, 500 k-points) to 9.8 min (32 atoms, 250 k-points) on 16 vCPUs, summing to 2.0 h.", "phonopy, phonon spectrum and thermal properties from given force constants (8 atoms): 2 s on 4 vCPUs (AMD EPYC).", "phonopy, phonon density of states from given force constants (8 atoms): 2 s on 4 vCPUs (AMD EPYC).", "phonopy, phonon dispersion from given force constants (8 atoms): 2 s on 4 vCPUs (AMD EPYC).", "Together these used 32 vCPU-hours."]}}